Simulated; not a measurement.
{"material": "amorphous SiO₂/largely crystalline HfO₂ with an oxide layer of 50% Mg and 50% Nb", "family": "dipole layers between amorphous silica and largely crystalline hafnia", "design": {"dopant": "Nb", "codopant": "Mg", "share": 50}, "added_cations_1e14_per_cm2": {"Mg": 3.63, "Nb": 3.63}, "method": "Learned potentials made this structure. NEP89 quenched the two films, and PET-MAD relaxed them, and then, with every mass set to 25 u, melted the middle of the stack at 5000 K, held it at 3200 K for 4.5 ps, cooled it to 1400 K in 9 ps and then to 100 K, and relaxed it. r²SCAN at 500 eV (PAW, Γ point, dipole correction) then relaxed it for up to 12 steps, towards 0.12 eV/Å. Atoms tagged 0 stayed where the potentials put them, and those tagged 2 moved as one body. The undoped stacks' and crystalline oxides' values were calculated beforehand in the DFT code, with the same PAW files. A threshold shift is the vacuum step of a blank, which is the same stack with a layer of HfO₂, less this stack's.", "check_against_measurements": "This method missed its check: for six elements, differences between mean shifts were 0.32 V off, where 0.25 was allowed and predicting no change gives 0.44. That supports a large change's direction, and not its size. The other quantities are unchecked. No measured shift was compared for Nb.", "limits": "There is no silicon channel, gate metal or fixed charge, and the layer was put at the interface by hand. The potentials have no explicit long-range electrostatics. PET-MAD's energies favour large dipoles more than r²SCAN's do, so it probably exaggerates differences between layers. The slab's free faces can set its gap. The melt's height is fixed by an assumed volume for each oxide, which the added thickness mostly repeats.", "note": "This is one small glass. Its step scatters from glass to glass by 0.6 to 1.2 V, depending on the layer, so only the mean of many is a prediction. A state's shares are as the DFT code divides it among the atoms, and another division would give other shares.", "zero_of_the_shifts": "The blank only adds HfO₂ to HfO₂, which should shift nothing, yet its vacuum step lies 0.26 ± 0.05 V from that of the stack with no layer, for an unknown cause. So the zero of these shifts is unsure by about that much, and those from the blank were mostly more negative than the measured ones. This layer's mean shift is negative from the blank and positive from the stack with no layer, so the calculation doesn't show which way it moves a threshold.", "threshold_shift_of_all_cells_V": {"mean": -0.062, "standard_error": 0.082, "cells": 128, "mean_from_the_stack_with_no_layer": 0.203}, "r2SCAN": {"vacuum_step_hafnia_less_silica_eV": -2.721, "slab_gap_eV": 2.954, "highest_filled_state_shares": {"O": 0.94, "Si": 0.04, "Hf": 0.0, "Mg": 0.01, "Nb": 0.0}, "lowest_empty_state_shares": {"O": 0.3, "Si": 0.01, "Hf": 0.01, "Mg": 0.0, "Nb": 0.67}, "threshold_shift_V": 1.176, "largest_force_left_eV_per_angstrom": 0.118, "dopants": {"Mg": {"effective_coordination_number": 3.99, "oxygen_bond_angstrom": 1.999, "share_of_its_oxygens_on_Si": 0.69, "share_of_its_oxygens_on_Hf": 0.31}, "Nb": {"effective_coordination_number": 4.64, "oxygen_bond_angstrom": 1.909, "share_of_its_oxygens_on_Si": 0.5, "share_of_its_oxygens_on_Hf": 0.33}}, "Si_O_Si_bridges": 37, "oxygens_on_one_Si": 22, "O_O_bonds": 0}, "structure_from_the_learned_potentials": {"cell_angstrom": [10.5, 10.5, 29.0], "elements": "O Si Si Si O O O Si O O O O O O O Si O O Si Si O O Si O O Si O O Si O Si O Si O Si O O O Si O O O O O Si Si O O O Si O O O O Si O O Si O O O O O Si O Si O Si Si Si O O O O O Hf O Hf O O Hf Hf Hf Hf Hf O O O Hf O O O O Hf O Hf O O O O O O O O O O O O O Hf O Hf Hf O Hf Hf O O O O Hf Hf O O O Hf O O Hf O Hf Hf Hf O O O Hf O O O O Hf O O Mg O Nb O O Mg O O O O Nb O O O O Nb Nb Mg O O Mg O", "tags": "1110101001101010110001001000111010000111111011110110101010000101001110101111211111112121212222212212122212221221222111112111222111222211221221211111111111111111111111", "positions_angstrom": [[4.061, 7.484, 14.717], [5.88, 9.856, 10.05], [6.233, 4.529, 15.141], [6.634, 8.382, 7.478], [6.586, 5.184, 13.747], [3.826, 2.789, 8.793], [5.133, 9.811, 13.827], [9.465, 2.589, 8.246], [0.504, 2.255, 7.782], [1.198, 4.996, 12.836], [1.608, 8.219, 9.821], [0.215, 10.23, 7.739], [3.092, 0.22, 12.402], [9.564, 5.928, 6.058], [4.326, 9.729, 9.927], [0.152, 10.073, 6.104], [7.08, 3.239, 11.099], [6.462, 0.881, 10.235], [8.408, 1.641, 5.809], [4.251, 2.934, 7.253], [5.741, 6.997, 7.48], [4.633, 4.969, 15.556], [5.97, 5.375, 7.401], [7.142, 5.053, 6.337], [6.857, 5.87, 11.225], [5.689, 0.572, 6.071], [8.088, 7.968, 6.934], [10.138, 7.206, 8.369], [10.41, 1.695, 10.904], [7.382, 4.73, 16.278], [6.31, 4.541, 10.448], [8.391, 1.663, 7.444], [3.409, 3.743, 10.066], [6.766, 9.087, 8.92], [2.854, 0.858, 6.116], [1.548, 0.157, 5.444], [4.211, 0.313, 5.401], [1.147, 0.862, 9.993], [0.117, 7.639, 9.824], [7.256, 7.55, 13.357], [4.75, 4.373, 10.779], [8.991, 9.447, 13.079], [2.49, 4.977, 9.762], [4.683, 4.481, 6.954], [0.019, 5.948, 12.489], [4.03, 6.494, 15.967], [0.333, 2.2, 12.315], [9.627, 2.644, 9.85], [3.076, 2.492, 6.192], [6.546, 1.764, 11.589], [3.051, 0.76, 18.485], [6.43, 4.784, 8.836], [0.282, 6.422, 10.94], [9.149, 4.119, 7.849], [7.443, 6.073, 12.717], [2.651, 0.53, 7.727], [3.186, 7.941, 12.072], [9.586, 7.378, 6.835], [9.504, 0.503, 5.41], [8.792, 3.213, 5.41], [6.974, 1.133, 5.22], [2.818, 2.64, 11.133], [6.045, 9.573, 6.565], [3.507, 1.796, 12.325], [5.433, 1.809, 7.107], [8.686, 4.574, 6.355], [9.433, 8.528, 10.503], [9.709, 9.647, 11.611], [2.16, 1.582, 17.386], [1.196, 0.878, 8.361], [5.076, 1.971, 12.201], [10.424, 8.464, 5.938], [8.612, 2.329, 19.618], [1.594, 7.713, 20.148], [1.357, 2.497, 20.172], [8.529, 6.327, 17.458], [10.08, 1.205, 21.965], [2.942, 9.613, 19.779], [1.873, 5.188, 18.718], [4.372, 5.152, 19.588], [8.22, 3.136, 17.734], [10.346, 1.272, 19.488], [10.227, 8.505, 19.63], [6.445, 8.814, 19.543], [6.58, 4.984, 23.353], [9.457, 10.093, 18.604], [4.831, 8.936, 23.718], [4.92, 10.266, 19.895], [4.831, 7.568, 22.247], [7.253, 9.932, 15.165], [3.076, 3.734, 21.767], [6.58, 6.452, 21.959], [10.083, 3.733, 21.77], [10.079, 4.982, 23.356], [3.078, 1.204, 21.962], [5.155, 1.226, 18.436], [4.827, 3.687, 23.718], [1.332, 8.933, 23.719], [7.538, 8.075, 17.612], [10.079, 6.452, 21.963], [4.806, 7.7, 20.021], [1.332, 3.686, 23.73], [1.329, 0.875, 23.78], [8.33, 0.879, 23.779], [4.998, 1.31, 16.438], [8.326, 6.131, 23.777], [6.587, 3.731, 21.77], [4.831, 0.877, 23.772], [6.254, 3.012, 18.253], [4.83, 2.318, 22.246], [6.587, 8.981, 21.764], [8.25, 9.942, 16.887], [1.329, 7.567, 22.244], [1.329, 6.129, 23.777], [8.33, 7.57, 22.245], [3.846, 2.748, 15.575], [0.174, 7.221, 13.558], [9.83, 9.268, 15.737], [3.096, 3.008, 17.633], [4.817, 6.816, 17.331], [10.08, 10.23, 23.35], [2.865, 3.701, 19.614], [1.967, 9.287, 14.629], [5.838, 3.003, 14.858], [3.082, 6.453, 21.963], [6.582, 10.233, 23.349], [10.082, 8.982, 21.763], [1.033, 10.232, 20.012], [3.273, 6.786, 18.674], [8.264, 8.002, 20.177], [1.329, 2.32, 22.254], [8.332, 2.322, 22.252], [3.079, 10.229, 23.349], [8.335, 3.687, 23.728], [3.112, 2.59, 13.708], [0.605, 1.709, 17.734], [3.079, 4.982, 23.354], [6.584, 1.204, 21.959], [2.927, 8.629, 18.138], [4.832, 6.13, 23.78], [8.333, 8.936, 23.72], [6.107, 4.291, 19.792], [3.079, 8.981, 21.762], [1.457, 3.964, 15.579], [2.428, 6.577, 10.745], [0.707, 9.583, 12.243], [6.937, 9.436, 13.259], [7.608, 5.197, 18.909], [6.449, 9.215, 11.484], [2.556, 9.726, 10.683], [4.706, 2.594, 20.1], [9.842, 4.303, 17.676], [7.212, 0.986, 12.903], [8.17, 1.555, 16.558], [3.498, 8.962, 13.527], [9.266, 0.534, 11.003], [10.144, 7.047, 18.309], [9.996, 6.124, 15.931], [2.417, 1.319, 15.853], [0.831, 5.188, 16.768], [0.202, 8.935, 14.14], [1.241, 3.284, 13.583], [8.972, 5.546, 12.707], [6.724, 10.424, 18.278], [6.675, 1.304, 15.069], [2.503, 6.347, 16.569]]}, "structure_after_r2SCAN": {"cell_angstrom": [10.5, 10.5, 29.0], "elements": "O Si Si Si O O O Si O O O O O O O Si O O Si Si O O Si O O Si O O Si O Si O Si O Si O O O Si O O O O O Si Si O O O Si O O O O Si O O Si O O O O O Si O Si O Si Si Si O O O O O Hf O Hf O O Hf Hf Hf Hf Hf O O O Hf O O O O Hf O Hf O O O O O O O O O O O O O Hf O Hf Hf O Hf Hf O O O O Hf Hf O O O Hf O O Hf O Hf Hf Hf O O O Hf O O O O Hf O O Mg O Nb O O Mg O O O O Nb O O O O Nb Nb Mg O O Mg O", "tags": "1110101001101010110001001000111010000111111011110110101010000101001110101111211111112121212222212212122212221221222111112111222111222211221221211111111111111111111111", "positions_angstrom": [[3.997, 7.322, 14.716], [5.828, 9.784, 10.04], [6.126, 4.333, 15.112], [6.634, 8.382, 7.478], [6.549, 5.0, 13.744], [3.826, 2.789, 8.793], [5.097, 9.662, 13.79], [9.465, 2.589, 8.246], [0.504, 2.255, 7.782], [1.221, 5.002, 12.828], [1.566, 8.144, 9.9], [0.215, 10.23, 7.739], [3.059, 0.126, 12.425], [9.564, 5.928, 6.058], [4.276, 9.665, 9.914], [0.152, 10.073, 6.104], [7.034, 3.143, 11.093], [6.406, 0.796, 10.262], [8.408, 1.641, 5.809], [4.251, 2.934, 7.253], [5.741, 6.997, 7.48], [4.54, 4.793, 15.521], [5.97, 5.375, 7.401], [7.142, 5.053, 6.337], [6.868, 5.762, 11.237], [5.689, 0.572, 6.071], [8.088, 7.968, 6.934], [10.138, 7.206, 8.369], [10.38, 1.663, 10.89], [7.257, 4.508, 16.271], [6.294, 4.463, 10.433], [8.391, 1.663, 7.444], [3.389, 3.69, 10.081], [6.766, 9.087, 8.92], [2.854, 0.858, 6.116], [1.548, 0.157, 5.444], [4.211, 0.313, 5.401], [1.112, 0.828, 9.993], [0.07, 7.59, 9.844], [7.257, 7.384, 13.353], [4.734, 4.322, 10.781], [8.93, 9.378, 13.08], [2.434, 4.9, 9.809], [4.683, 4.481, 6.954], [-0.034, 5.869, 12.49], [3.926, 6.31, 15.944], [0.304, 2.178, 12.298], [9.598, 2.621, 9.85], [3.076, 2.492, 6.192], [6.505, 1.673, 11.608], [2.893, 0.479, 18.399], [6.43, 4.784, 8.836], [0.17, 6.342, 10.936], [9.149, 4.119, 7.849], [7.435, 5.895, 12.735], [2.651, 0.53, 7.727], [3.165, 7.839, 12.074], [9.586, 7.378, 6.835], [9.504, 0.503, 5.41], [8.792, 3.213, 5.41], [6.974, 1.133, 5.22], [2.818, 2.549, 11.12], [6.045, 9.573, 6.565], [3.473, 1.7, 12.32], [5.433, 1.809, 7.107], [8.686, 4.574, 6.355], [9.409, 8.502, 10.526], [9.682, 9.618, 11.634], [2.011, 1.32, 17.307], [1.196, 0.878, 8.361], [5.045, 1.89, 12.245], [10.424, 8.464, 5.938], [8.447, 2.05, 19.575], [1.416, 7.426, 20.104], [1.193, 2.217, 20.116], [8.361, 6.063, 17.435], [9.892, 0.91, 21.906], [2.765, 9.352, 19.725], [1.712, 4.922, 18.675], [4.21, 4.872, 19.53], [8.074, 2.885, 17.703], [10.187, 0.992, 19.425], [10.054, 8.227, 19.577], [6.261, 8.524, 19.461], [6.392, 4.69, 23.295], [9.282, 9.822, 18.592], [4.643, 8.642, 23.659], [4.743, 9.978, 19.827], [4.644, 7.274, 22.189], [7.144, 9.709, 15.136], [2.888, 3.439, 21.709], [6.392, 6.157, 21.9], [9.895, 3.439, 21.712], [9.892, 4.688, 23.298], [2.89, 0.91, 21.904], [5.0, 0.948, 18.371], [4.639, 3.392, 23.66], [1.145, 8.638, 23.661], [7.399, 7.818, 17.547], [9.891, 6.158, 21.904], [4.612, 7.425, 19.984], [1.144, 3.391, 23.672], [1.141, 0.581, 23.721], [8.142, 0.584, 23.72], [4.86, 1.064, 16.384], [8.138, 5.836, 23.718], [6.399, 3.437, 21.712], [4.643, 0.582, 23.713], [6.095, 2.74, 18.201], [4.642, 2.023, 22.188], [6.399, 8.686, 21.706], [8.11, 9.702, 16.841], [1.141, 7.273, 22.186], [1.141, 5.835, 23.719], [8.143, 7.275, 22.187], [3.735, 2.558, 15.556], [0.049, 7.147, 13.557], [9.764, 9.151, 15.754], [2.938, 2.749, 17.594], [4.691, 6.629, 17.326], [9.892, 9.935, 23.292], [2.693, 3.428, 19.559], [1.92, 9.109, 14.646], [5.74, 2.802, 14.87], [2.894, 6.159, 21.904], [6.394, 9.938, 23.291], [9.894, 8.687, 21.705], [0.86, 9.961, 19.99], [3.102, 6.516, 18.635], [8.084, 7.705, 20.115], [1.141, 2.026, 22.195], [8.144, 2.027, 22.193], [2.891, 9.934, 23.291], [8.147, 3.393, 23.67], [3.053, 2.5, 13.695], [0.456, 1.412, 17.67], [2.891, 4.687, 23.296], [6.396, 0.909, 21.901], [2.711, 8.354, 18.1], [4.644, 5.835, 23.722], [8.145, 8.641, 23.662], [5.936, 4.002, 19.737], [2.891, 8.686, 21.704], [1.311, 3.777, 15.54], [2.342, 6.481, 10.808], [0.666, 9.554, 12.295], [6.906, 9.26, 13.202], [7.449, 4.916, 18.892], [6.379, 9.068, 11.45], [2.524, 9.656, 10.692], [4.527, 2.305, 20.047], [9.7, 4.044, 17.624], [7.157, 0.842, 12.898], [8.024, 1.31, 16.542], [3.454, 8.83, 13.538], [9.241, 0.506, 11.03], [10.005, 6.769, 18.256], [9.816, 5.894, 15.883], [2.292, 1.129, 15.768], [0.662, 4.987, 16.728], [0.143, 8.856, 14.149], [1.216, 3.264, 13.534], [8.958, 5.346, 12.744], [6.567, 10.152, 18.244], [6.547, 1.077, 15.018], [2.399, 6.095, 16.532]]}, "run_times": ["melt and quench of 2 cells with the learned potential PET-MAD, 64 runs (166 atoms): 3,460 to 5,289 s each on 4 vCPUs (AMD EPYC).", "r²SCAN relaxation, 128 runs (166 atoms): 103 to 1,461 s each on 16 vCPUs (AMD EPYC, Intel Xeon).", "HSE06 single point, 4 runs (166 atoms): 423 to 511 s each on 16 vCPUs (AMD EPYC)."]}